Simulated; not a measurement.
{"formula": "CuRh2S4", "space_group": "Fd-3m", "property": "sound speeds, the Debye temperature, and rough estimates of the thermal conductivity", "method": {"name": "Christoffel's equation for sound, starting from the crystal as relaxed in AM05", "program": "VASP 6.6.1", "run_in": "AM05", "by_quantity": ["Debye temperature, longitudinal speed of sound, transverse speed of sound: AM05, from the elastic constants"], "in_general": "The elastic constants, from strained cells in the ground state's own method, give the speeds and the Debye temperature. Cahill's model gives the conductivity of a glass, and Slack's formula a rough one for the crystal, with no scattering calculated and the anharmonicity guessed from Poisson's ratio. In our test on 51 measured crystals, with r²SCAN's elastic constants, Slack's was typically off by a factor of 2.6, either way. The ground state's own program gives the stresses. Our own scripts fit the elastic constants to them, and apply the published formulas."}, "values": {"longitudinal_sound_speed_of_a_polycrystal_in_km/s": 5.43, "shear_sound_speed_of_a_polycrystal_in_km/s": 2.48, "Debye_mean_of_the_sound_speeds_in_km/s": 2.79, "highest_sound_speed_in_any_direction_in_km/s": 5.63, "lowest_sound_speed_in_any_direction_in_km/s": 2.29, "acoustic_impedance_of_a_polycrystal_in_MRayl": 31.2, "Debye_temperature_from_the_elastic_constants_in_K": 326, "least_lattice_thermal_conductivity_at_300_K_by_Cahill's_model_in_W/(m_K)": 0.8, "lattice_thermal_conductivity_at_300_K_by_Slack's_formula_in_W/(m_K)": null}, "structure": {"origin_choice": 2, "cell": {"a": 9.725}, "sites": [["Cu", "8a", 0.125, 0.125, 0.125], ["Rh", "16d", 0.5, 0.5, 0.5], ["S", "32e", 0.2593, 0.2593, 0.2593]], "relaxed_in": "AM05", "starting_structure": "a measured one from the Crystallography Open Database"}, "notes_on_the_results": {"notes": ["Sound, from the elastic constants by VASP's AM05: in a polycrystal 5.43 km/s lengthwise and 2.48 in shear, from a bulk modulus of 122 GPa, a shear modulus of 35.3 GPa and a density of 5.74 g/cm³. Its acoustic impedance is 31.2 MRayl.", "The three waves' speeds in km/s are 5.63, 2.29 and 2.29 along a. Over all directions they range from 2.29 to 5.63.", "Debye temperature: 326 K, from a mean speed of 2.79 km/s, which is over the single crystal's directions and weights the slowest waves most.", "Cahill's model gives 0.80 W/(m K) at 300 K for the conductivity that its lattice would have as a glass, which is roughly the least that it could have.", "In AM05 it is a metal, whose electrons carry and scatter heat, so Slack's estimate is left out."]}, "run_times": {"this_calculation": ["The learned potential PET-OMat, finite-difference Hessian to precondition DFT's relaxation, 2 runs (14 atoms): 8 to 9 s each on 4 vCPUs (Intel Xeon).", "VASP, AM05 relaxation in a fixed cell for the elastic constants, 2 runs (14 atoms, 9×9×9 k-mesh): 11 min (3 steps) and 14 min (4 steps) on 16 vCPUs (Intel Xeon).", "Together these used 6.6 vCPU-hours."]}}